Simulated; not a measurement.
{"formula": "LaY3Sc4O12", "space_group": "Pm", "property": "Raman spectrum", "method": {"name": "harmonic modes at Γ, from force constants, Born charges and Raman tensors by perturbation theory in r²SCAN, with Placzek's formula for a powder's areas at 532 nm and 300 K, off resonance", "program": "The DFT code, with our own scripts for the modes, their symmetries and their areas", "known_error": "In our tests on 40 insulators, half of 110 measured Raman lines were met within 1.4%, and nine in ten within 7%; the line of largest area was the one that is measured strongest in 8 of 10 crystals (whose spectra we took from memory), and no efficiency was set against a measured one."}, "notes": ["Strongest means of largest area. Widths aren't calculated, and a narrow line may stand taller.", "Only a few kinds of bond are examined in naming a mode's motion, so it may also stretch others.", "Stability away from Γ wasn't calculated.", "The remaining notes are on the crystal's structure and ground state.", "The gap in r²SCAN is typically 20 to 30% too narrow, by our tests."], "caution": "Some of these results are doubtful; see the notes after them.", "values": {"lines_allowed_by_symmetry": 57, "strongest_line_cm-1": 446, "strongest_line_percent_of_area": 10, "strongest_line_efficiency_1e-9_per_cm_per_sr": 37, "total_efficiency_1e-9_per_cm_per_sr": 360, "lines": [{"frequency_cm-1": 97, "symmetry": "A″", "area_percent_of_strongest": 1, "kinetic_energy_and_motion": "Y 47%, O 33%"}, {"frequency_cm-1": 112, "symmetry": "A′", "area_percent_of_strongest": 3, "kinetic_energy_and_motion": "La 46%, Y 32%"}, {"frequency_cm-1": 114, "symmetry": "A″", "area_percent_of_strongest": 6, "kinetic_energy_and_motion": "O 57%, Y 34%"}, {"frequency_cm-1": 120, "symmetry": "A′", "area_percent_of_strongest": 5, "kinetic_energy_and_motion": "La 45%, Y 39%"}, {"frequency_cm-1": 128, "symmetry": "A″", "area_percent_of_strongest": 10, "kinetic_energy_and_motion": "Y 58%, O 26%"}, {"frequency_cm-1": 139, "symmetry": "A′", "area_percent_of_strongest": 10, "kinetic_energy_and_motion": "Y 59%, O 36%"}, {"frequency_cm-1": 143, "symmetry": "A′", "area_percent_of_strongest": 2, "kinetic_energy_and_motion": "Y 74%, La 17%"}, {"frequency_cm-1": 146, "symmetry": "A″", "area_percent_of_strongest": 2, "kinetic_energy_and_motion": "O 41%, La 31%, Y 26%"}, {"frequency_cm-1": 148, "symmetry": "A′", "area_percent_of_strongest": 5, "kinetic_energy_and_motion": "Y 72%, O 16%"}, {"frequency_cm-1": 166, "symmetry": "A″", "area_percent_of_strongest": 4, "kinetic_energy_and_motion": "O 46%, Sc 23%, Y 22%"}, {"frequency_cm-1": 171, "symmetry": "A′", "area_percent_of_strongest": 8, "kinetic_energy_and_motion": "O 51%, Y 24%, La 15%"}, {"frequency_cm-1": 191, "symmetry": "A′", "area_percent_of_strongest": 49, "kinetic_energy_and_motion": "Y 68%, La 17%"}, {"frequency_cm-1": 194, "symmetry": "A″", "area_percent_of_strongest": 13, "kinetic_energy_and_motion": "Sc 72%"}, {"frequency_cm-1": 215, "symmetry": "A′", "area_percent_of_strongest": 10, "kinetic_energy_and_motion": "Y 46%, O 39%"}, {"frequency_cm-1": 221, "symmetry": "A″", "area_percent_of_strongest": 62, "kinetic_energy_and_motion": "O 59%, Sc 19%, Y 19%"}, {"frequency_cm-1": 227, "symmetry": "A″", "area_percent_of_strongest": 15, "kinetic_energy_and_motion": "Sc 68%, O 24%"}, {"frequency_cm-1": 242, "symmetry": "A′", "area_percent_of_strongest": 18, "kinetic_energy_and_motion": "Sc 47%, O 30%, Y 22%"}, {"frequency_cm-1": 248, "symmetry": "A″", "area_percent_of_strongest": "<1", "kinetic_energy_and_motion": "Sc 60%, O 38%"}, {"frequency_cm-1": 255, "symmetry": "A′", "area_percent_of_strongest": 62, "kinetic_energy_and_motion": "O 62%, Y 25%"}, {"frequency_cm-1": 277, "symmetry": "A′", "area_percent_of_strongest": 20, "kinetic_energy_and_motion": "O 61%, Sc 35%"}, {"frequency_cm-1": 287, "symmetry": "A″", "area_percent_of_strongest": 6, "kinetic_energy_and_motion": "Sc 76%, O 22%"}, {"frequency_cm-1": 288, "symmetry": "A′", "area_percent_of_strongest": 8, "kinetic_energy_and_motion": "O 66%, Sc 26%"}, {"frequency_cm-1": 298, "symmetry": "A″", "area_percent_of_strongest": 14, "kinetic_energy_and_motion": "O 80%"}, {"frequency_cm-1": 300, "symmetry": "A′", "area_percent_of_strongest": 19, "kinetic_energy_and_motion": "O 59%, Sc 34%"}, {"frequency_cm-1": 303, "symmetry": "A′", "area_percent_of_strongest": 17, "kinetic_energy_and_motion": "O 62%, Sc 30%"}, {"frequency_cm-1": 318, "symmetry": "A′", "area_percent_of_strongest": 50, "kinetic_energy_and_motion": "O 85%"}, {"frequency_cm-1": 330, "symmetry": "A″", "area_percent_of_strongest": "<1", "kinetic_energy_and_motion": "O 66%, Sc 33%"}, {"frequency_cm-1": 336, "symmetry": "A′", "area_percent_of_strongest": 2, "kinetic_energy_and_motion": "O 66%, Sc 32%"}, {"frequency_cm-1": 338, "symmetry": "A′", "area_percent_of_strongest": 2, "kinetic_energy_and_motion": "O 50%, Sc 49%"}, {"frequency_cm-1": 342, "symmetry": "A″", "area_percent_of_strongest": 2, "kinetic_energy_and_motion": "O 63%, Sc 26%"}, {"frequency_cm-1": 345, "symmetry": "A′", "area_percent_of_strongest": 15, "kinetic_energy_and_motion": "O 92%"}, {"frequency_cm-1": 364, "symmetry": "A″", "area_percent_of_strongest": 18, "kinetic_energy_and_motion": "O 54%, Sc 41%; stretches Sc–O"}, {"frequency_cm-1": 365, "symmetry": "A′", "area_percent_of_strongest": 5, "kinetic_energy_and_motion": "O 55%, Sc 30%"}, {"frequency_cm-1": 373, "symmetry": "A″", "area_percent_of_strongest": 12, "kinetic_energy_and_motion": "O 62%, Sc 34%; stretches Sc–O"}, {"frequency_cm-1": 379, "symmetry": "A″", "area_percent_of_strongest": 2, "kinetic_energy_and_motion": "Sc 79%, O 19%; stretches Sc–O"}, {"frequency_cm-1": 379, "symmetry": "A′", "area_percent_of_strongest": 2, "kinetic_energy_and_motion": "O 55%, Sc 38%; stretches Sc–O"}, {"frequency_cm-1": 413, "symmetry": "A′", "area_percent_of_strongest": 52, "kinetic_energy_and_motion": "O 88%"}, {"frequency_cm-1": 425, "symmetry": "A′", "area_percent_of_strongest": 14, "kinetic_energy_and_motion": "O 49%, Sc 46%; stretches Sc–O"}, {"frequency_cm-1": 426, "symmetry": "A″", "area_percent_of_strongest": 17, "kinetic_energy_and_motion": "O 93%; stretches Sc–O"}, {"frequency_cm-1": 431, "symmetry": "A′", "area_percent_of_strongest": 12, "kinetic_energy_and_motion": "O 55%, Sc 39%; stretches Sc–O"}, {"frequency_cm-1": 438, "symmetry": "A″", "area_percent_of_strongest": 82, "kinetic_energy_and_motion": "O 99%"}, {"frequency_cm-1": 446, "symmetry": "A′", "area_percent_of_strongest": 100, "kinetic_energy_and_motion": "O 94%"}, {"frequency_cm-1": 453, "symmetry": "A′", "area_percent_of_strongest": 55, "kinetic_energy_and_motion": "O 99%"}, {"frequency_cm-1": 460, "symmetry": "A″", "area_percent_of_strongest": 7, "kinetic_energy_and_motion": "O 96%; stretches Sc–O"}, {"frequency_cm-1": 468, "symmetry": "A″", "area_percent_of_strongest": 50, "kinetic_energy_and_motion": "O 98%; stretches Sc–O"}, {"frequency_cm-1": 471, "symmetry": "A″", "area_percent_of_strongest": 7, "kinetic_energy_and_motion": "O 96%; stretches Sc–O"}, {"frequency_cm-1": 482, "symmetry": "A′", "area_percent_of_strongest": 20, "kinetic_energy_and_motion": "O 97%; stretches Sc–O"}, {"frequency_cm-1": 485, "symmetry": "A″", "area_percent_of_strongest": 27, "kinetic_energy_and_motion": "O 99%; stretches Sc–O"}, {"frequency_cm-1": 489, "symmetry": "A′", "area_percent_of_strongest": 12, "kinetic_energy_and_motion": "O 94%; stretches Sc–O"}, {"frequency_cm-1": 499, "symmetry": "A″", "area_percent_of_strongest": 6, "kinetic_energy_and_motion": "O 95%; stretches Sc–O"}, {"frequency_cm-1": 503, "symmetry": "A′", "area_percent_of_strongest": 25, "kinetic_energy_and_motion": "O 98%; stretches Sc–O"}, {"frequency_cm-1": 529, "symmetry": "A′", "area_percent_of_strongest": 8, "kinetic_energy_and_motion": "O 99%"}, {"frequency_cm-1": 531, "symmetry": "A′", "area_percent_of_strongest": 2, "kinetic_energy_and_motion": "O 93%; stretches Sc–O"}, {"frequency_cm-1": 554, "symmetry": "A′", "area_percent_of_strongest": 2, "kinetic_energy_and_motion": "O 70%, Sc 29%"}, {"frequency_cm-1": 612, "symmetry": "A″", "area_percent_of_strongest": "<1", "kinetic_energy_and_motion": "O 95%; stretches Sc–O"}, {"frequency_cm-1": 659, "symmetry": "A′", "area_percent_of_strongest": "<1", "kinetic_energy_and_motion": "O 100%; stretches Sc–O"}, {"frequency_cm-1": 666, "symmetry": "A″", "area_percent_of_strongest": 2, "kinetic_energy_and_motion": "O 100%; stretches Sc–O"}], "optical_modes_by_where_symmetry_allows_them": {"Raman and infrared": "32A′ + 25A″"}, "mean_electronic_permittivity": 4.42}, "structure": {"cell": {"a": 5.485, "b": 7.959, "c": 5.741, "beta": 90.03}, "sites": [["La", "1a", -0.0026, 0, -0.0031], ["Y", "1a", 0.4645, 0, 0.5071], ["Y", "1b", 0.5029, 0.5, 0.3874], ["Y", "1b", 0.9655, 0.5, 0.8802], ["Sc", "2c", 0.4833, 0.255, 0.9462], ["Sc", "2c", 0.9872, 0.2538, 0.4437], ["O", "1a", 0.5825, 0, 0.8931], ["O", "1a", 0.8588, 0, 0.4116], ["O", "1b", 0.115, 0.5, 0.5], ["O", "1b", 0.3539, 0.5, 0.0059], ["O", "2c", 0.1847, 0.1944, 0.7431], ["O", "2c", 0.3008, 0.1888, 0.2579], ["O", "2c", 0.6844, 0.3206, 0.645], ["O", "2c", 0.7941, 0.3178, 0.139]], "relaxed_in": "r²SCAN", "starting_structure": "a calculated one from the Materials Project"}, "ground_state": {"method": "r²SCAN", "program": "dft", "energy_above_hull_meV_per_atom": 20, "magnetic_order": "none"}, "notes_on_the_results": {"notes": ["The line at 438 cm⁻¹ is 82% as strong as the strongest, so a small error could make them change places.", "In the vibration at 446 cm⁻¹, with the largest move of an atom taken as 0.1 Å, the first-order changes of length include −0.04 to +0.10 Å for Sc–O (2.07 to 2.15 Å long, and changing most at 2.09), −0.06 to +0.08 Å for Y–O (2.22 to 2.59 Å long, and changing most at 2.25) and −0.05 to +0.06 Å for La–O (2.35 to 2.70 Å long, and changing most at 2.35).", "For the three strongest lines, the sites with at least 15% of the kinetic energy are: O8 (33%), O7 (16%) and O5 (15%) in the A′ line at 446 cm⁻¹; O6 (26%), O8 (25%), O7 (21%) and O5 (20%) in the A″ line at 438 cm⁻¹; O8 (25%) in the A″ line at 221 cm⁻¹. An element's sites are numbered in the structure's order.", "Polar modes are given at their transverse frequencies, with only the Raman area that is scattered within about 15 cm⁻¹ of those. Their longitudinal and oblique waves scatter at other frequencies, up to 695 cm⁻¹, and are left out of the lines, the total and the shares."]}, "run_times": {"this_property": ["r²SCAN DFPT Γ-point phonons, permittivity and Born charges with their ground state (20 atoms, 36 k-points, further k-points of its own for the field's response): 3.3 min on 4 vCPUs (Intel Xeon 6975P-C).", "r²SCAN DFPT Raman tensors and χ⁽²⁾ with their ground state (20 atoms, 18 k-points, 48-point k-mesh for the density and further k-points of its own for the field's response): 2.4 min on 16 vCPUs (Intel Xeon).", "Together these used 51 vCPU-minutes."]}}